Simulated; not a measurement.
{"formula": "Ag3InF8", "space_group": "P1", "property": "dielectric response", "method": {"name": "PBEsol+U (U = 5 eV on Ag) perturbation theory, at 0 K, in its magnetic order", "program": "dft", "known_error": "In our tests of PBEsol on magnetic insulators, nearly all with a U, the electronic permittivity was typically 17% above the measured one (17 crystals, whose mean errors ran from 5 to 40%), and the static one typically 15% off, mostly too high, and at worst by about 43% (19, many measured at room temperature), but no tested crystal had a moment on a 4d or 5d metal."}, "notes": ["The indices and the reflectance, at normal incidence, hold well below the gap and above the vibrations, and the polarisability is by Clausius and Mossotti's relation. A single permittivity is a mean over directions, and the single index and the reflectance follow from the mean electronic permittivity. The principal indices are listed lowest first, and the birefringence is their spread.", "Tensors have x along a and y in the plane of a and b, and a Born tensor is that of the atom at its site's listed position, with a row for each direction of the field. An element's sites are numbered in the structure's order.", "The listed frequencies are harmonic, at Γ and transverse, with each degenerate set given once. Stability away from Γ wasn't calculated.", "The static permittivity is for a cell that keeps its shape, so it leaves out any part from a piezoelectric strain.", "The remaining notes are on the crystal's structure and ground state.", "r²SCAN can choose the wrong magnetic order, or give one to a crystal that really has none."], "caution": "Some of these results are doubtful; see the notes after them.", "structure": {"cell": {"a": 5.51, "b": 6.142, "c": 6.743, "alpha": 88.45, "beta": 87.12, "gamma": 63.69}, "sites": [["Ag", "1a", 0, 0, 0], ["Ag", "1a", 0.0008, 0.4886, 0.2507], ["Ag", "1a", 0.4933, 0.9981, 0.4943], ["In", "1a", 0.9852, 0.5216, 0.7461], ["F", "1a", 0.1884, 0.134, 0.7388], ["F", "1a", 0.2015, 0.1057, 0.2588], ["F", "1a", 0.222, 0.5729, 0.9437], ["F", "1a", 0.2361, 0.4817, 0.491], ["F", "1a", 0.7013, 0.551, 0.553], ["F", "1a", 0.7846, 0.9071, 0.7342], ["F", "1a", 0.7941, 0.4547, 0.0036], ["F", "1a", 0.7974, 0.8773, 0.2523]], "relaxed_in": "r²SCAN", "starting_structure": "a calculated one from the Alexandria database"}, "values": {"static_permittivity": 5.7, "electronic_permittivity": 3.18, "ionic_permittivity": 2.51, "refractive_index": 1.78, "principal_refractive_indices": [1.624, 1.775, 1.938], "birefringence": 0.314, "reflectance_below_the_gap": 0.079, "electronic_polarisability_Å3_per_formula_unit": 21.4, "static_permittivity_tensor": [[4.69, -0.64, 0.02], [-0.64, 5.63, 0.14], [0.02, 0.14, 6.77]], "electronic_permittivity_tensor": [[2.97, -0.25, 0.14], [-0.25, 2.85, 0.04], [0.14, 0.04, 3.73]], "born_charges_e": [{"site": "Ag1", "mean": 1.38, "tensor": [[1.19, 0.32, 0.02], [0.39, 1.51, 0.03], [0.01, 0.12, 1.43]]}, {"site": "Ag2", "mean": 1.96, "tensor": [[1.2, -0.41, 0.23], [-0.01, 2.42, 0.04], [0.3, 0.05, 2.26]]}, {"site": "Ag3", "mean": 2.12, "tensor": [[1.99, -0.9, 0.03], [-0.99, 1.93, 0.08], [0.05, 0.02, 2.45]]}, {"site": "In", "mean": 2.99, "tensor": [[2.08, -0.52, 0.25], [0.07, 3.21, 0.02], [-0.21, -0.07, 3.67]]}, {"site": "F1", "mean": -1.13, "tensor": [[-0.83, 0.38, 0.54], [0.16, -1.32, -0.23], [0.58, -0.45, -1.23]]}, {"site": "F2", "mean": -1.0, "tensor": [[-0.79, 0.34, -0.53], [0.25, -1.35, 0.29], [-0.42, 0.38, -0.86]]}, {"site": "F3", "mean": -1.1, "tensor": [[-0.86, -0.08, -0.13], [-0.25, -1.09, -0.11], [-0.15, -0.1, -1.36]]}, {"site": "F4", "mean": -0.94, "tensor": [[-0.75, 0.14, -0.14], [0.14, -0.77, -0.01], [0.01, -0.04, -1.31]]}, {"site": "F5", "mean": -1.0, "tensor": [[-0.89, 0.14, -0.09], [0.15, -1.03, 0.07], [-0.04, 0.06, -1.08]]}, {"site": "F6", "mean": -1.08, "tensor": [[-0.88, 0.31, -0.57], [0.1, -1.17, 0.15], [-0.61, 0.42, -1.2]]}, {"site": "F7", "mean": -1.14, "tensor": [[-0.76, -0.08, -0.12], [-0.25, -0.87, -0.02], [-0.04, 0.05, -1.8]]}, {"site": "F8", "mean": -1.05, "tensor": [[-0.71, 0.36, 0.52], [0.25, -1.48, -0.31], [0.5, -0.43, -0.96]]}], "infrared_active_frequencies_cm-1": [41, 54, 73, 78, 94, 101, 107, 119, 127, 135, 145, 151, 156, 170, 186, 189, 207, 212, 221, 249, 265, 307, 323, 341, 352, 356, 366, 374, 387, 391, 396, 464, 478], "permittivity_that_each_adds": [0.15, 0.01, 0.05, 0.05, 0.0, 0.05, 0.06, 0.13, 0.02, 0.05, 0.13, 0.03, 0.01, 0.03, 0.06, 0.06, 0.2, 0.13, 0.32, 0.04, 0.04, 0.0, 0.0, 0.12, 0.08, 0.11, 0.13, 0.06, 0.16, 0.13, 0.04, 0.0, 0.05], "other_optical_frequencies_cm-1": [], "highest_polar_longitudinal_frequency_cm-1": 495}, "ground_state": {"method": "r²SCAN", "program": "dft", "energy_above_hull_meV_per_atom": 78, "magnetic_order": "antiferromagnetic"}, "notes_on_the_results": {"notes": ["In r²SCAN the gap is under 0.3 eV, so the crystal was relaxed again in PBEsol+U, with a U of 5 eV on Ag. These results are for that crystal, and the structure that is given is the one from which it began. The new cell is 4.2% larger, and its gap on the k-mesh is 1.07 eV.", "The least direct gap is only 1.26 eV in PBEsol+U, whose gaps are usually too narrow, so the electronic permittivity and the figures that grow with it may be too large. In our tests r²SCAN's ε∞ was 7% above measurement in GaAs, but 29% in Cu₂O, whose band edge has d states.", "Of the 2.51 that the ions add to the mean permittivity, 0.32 comes from the vibration at 221 cm⁻¹ (kinetic energy 82% F and 10% Ag). The lowest vibration that adds 0.1 or more is at 41 cm⁻¹ (82% Ag and 10% In), and adds 0.15. The polar vibrations' mean frequency, weighted by what each adds and taken over inverse squares, is 124 cm⁻¹.", "The lowest optical vibration's kinetic energy is 82% Ag and 10% In, and the highest one's 79% F and 21% In.", "With so narrow a gap the electronic permittivity can be far off.", "The remaining notes are on the crystal's structure and ground state.", "The crystal's relaxation began in space group C222 with 12 atoms in the primitive cell, and didn't keep that symmetry.", "Without a U, the gap in r²SCAN of a compound with moments on an open d shell can be several times too narrow."]}, "run_times": {"this_property": ["PBEsol+U single point, 4 runs (24 atoms, spin-polarised): from 24 s (12 k-points, light settings) to 39 s (24 k-points) on 4 vCPUs (Intel Xeon), summing to 2.1 min.", "PBEsol+U single point (24 atoms, 96 k-points, spin-polarised): 67 s on 16 vCPUs (Intel Xeon).", "PBEsol+U search for the lowest filling of the orbitals, 2 runs (24 atoms, 8 k-points, spin-polarised, light settings): 41 to 57 s each on 4 vCPUs (Intel Xeon).", "PBEsol+U relaxation (24 atoms, 60 k-points, spin-polarised, 8 steps): 47 s on 16 vCPUs (AMD EPYC).", "PBEsol+U single point with band energies, 3 runs (24 atoms, 96 k-points, spin-polarised): from 54 s (bands at 91 k-points) to 3.9 min (bands at 68 k-points) on 16 vCPUs, summing to 6.6 min.", "PBEsol+U DFPT Γ-point phonons, permittivity and Born charges with their ground state (24 atoms, 60 k-points, further k-points of its own for the field's response, spin-polarised): 21 min on 16 vCPUs (AMD EPYC).", "Together these used 8.1 vCPU-hours."]}}